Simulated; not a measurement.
{"formula": "MgPtSn2", "space_group": "P2_1/m", "property": "relaxed structure and formation energy", "method": {"name": "r²SCAN", "program": "our DFT code", "known_error": "On alloys and other crystals with few anions or none in our tests, it missed measured formation enthalpies by 0.05 eV per atom and volumes by 1.5% on average. Its competing phases and elements may have used any of our builds. Put on one zero, their energies agreed within 0.13 meV per atom in nine of ten, but about one magnetic run in fifty ended in another state."}, "notes": ["The values with spin–orbit coupling rest on a further run, with no atom moved. All the others leave it out. In our tests on six compounds, our DFT code and VASP differed by 0.01 eV per atom on average in the coupling's effect on the formation energy.", "The hull is built from a list of measured and predicted phases of these elements, in the same method. Most of those were relaxed by a learned potential and then loosely by DFT, which in a few left the potential's cell as it was.", "In our tests the cohesive energies of 22 transition metals missed by 0.4 eV per atom on average, and a compound carries its elements' errors in proportion.", "The states at the Fermi level are averaged over about 0.1 eV.", "The formation energy is relative to hcp Mg, fcc Pt and grey Sn.", "Our list of phases has no other structure of this formula, so none was compared.", "r²SCAN puts grey tin, the reference for Sn, about 0.1 eV per atom too far below white tin, the metal (against the real difference in Mehl et al., arXiv:2010.07168). So a metal's formation energy can be about 0.1 eV too high for each Sn atom, as our fit to measured intermetallics also finds, with a wide scatter. That changes its energy above the hull only where elemental Sn is a competing phase."], "structure": {"cell": {"a": 4.159, "b": 8.26, "c": 5.305, "beta": 110}, "sites": [["Mg", "2e", 0.0669, 0.25, 0.1368], ["Pt", "2e", 0.7726, 0.25, 0.5599], ["Sn", "4f", 0.3474, 0.0472, 0.7191]], "relaxed_in": "r²SCAN", "before_relaxation": {"source": "a calculated one from the Alexandria database", "space_group": "P2_1/m", "cell": {"a": 4.164, "b": 8.447, "c": 5.298, "beta": 109.44}, "sites": [["Mg", "2e", 0.0677, 0.25, 0.1331], ["Pt", "2e", 0.7621, 0.25, 0.5457], ["Sn", "4f", 0.3431, 0.0494, 0.7189]]}}, "values": {"formation_energy_eV_per_atom": -0.41, "energy_above_hull_meV_per_atom": 138, "cohesive_energy_eV_per_atom": 3.89, "band_gap_eV": 0.0, "states_at_fermi_level_per_eV_per_atom": 0.29, "unenhanced_sommerfeld_coefficient_mJ_per_K2_per_mol_of_atoms": 0.69, "density_g_per_cm3": 8.86, "volume_Å3_per_atom": 21.41, "magnetic_order": "none", "formation_energy_with_spin_orbit_eV_per_atom": -0.393, "band_gap_with_spin_orbit_eV": 0.0, "states_at_fermi_level_with_spin_orbit_per_eV_per_atom": 0.3, "dimensions_of_bonding": 3, "is_polar": false, "nearest_neighbours_Å": {"Pt–Sn": 2.77, "Mg–Pt": 2.88}, "neighbours": {"Mg": "3 Pt (1 at 2.88, 1 at 2.90 and 1 at 3.02 Å) and 10 Sn at 3.24 to 3.48 Å", "Pt": "6 Sn (2 at 2.77, 2 at 2.80 and 2 at 2.82 Å) and 3 Mg (1 at 2.88, 1 at 2.90 and 1 at 3.02 Å)", "Sn": "3 Pt (1 at 2.77, 1 at 2.80 and 1 at 2.82 Å), 4 Sn at 2.92 to 3.35 Å and 5 Mg at 3.24 to 3.48 Å"}, "lowest_mixture_of_other_formulas": [{"formula": "MgPtSn", "space_group": "F-43m", "share_of_atoms": 0.75, "formation_energy_eV_per_atom": -0.731, "structure_is_from": "OQMD"}, {"formula": "Sn", "share_of_atoms": 0.25}], "energy_above_that_mixture_meV_per_atom": 138}, "notes_on_the_results": {"notes": ["DFT reaches this structure both by itself and after a learned potential has taken the relaxation's first steps. No distortion of lower symmetry was looked for, except any that an order of spins or orbitals brings, so the crystal may be unstable against one.", "No moments survive from a start with parallel spins."]}, "run_times": {"relaxation_and_ground_state": ["The learned potential PET-MAD, first guess at the structure, which DFT may not use (8 atoms): 19 s on 4 vCPUs (AMD EPYC).", "Our DFT code, r²SCAN single point, 4 runs (8 atoms): from 10 s (48 k-points, spin-polarised) to 36 s (210 k-points, spin-polarised, light settings) on 4 vCPUs (Intel Xeon), summing to 75 s.", "Our DFT code, r²SCAN relaxation, 5 runs (8 atoms): from 11 s (210 k-points, 3 steps) to 83 s (504 k-points, 13 steps) on 16 vCPUs (Intel Xeon), summing to 2.5 min.", "Our DFT code, r²SCAN relaxation (8 atoms, 90 k-points, 5 steps): 21 s on 4 vCPUs (Intel Xeon).", "Our DFT code, r²SCAN single point with band energies (8 atoms, 264 k-points, bands at 390 k-points): 19 s on 16 vCPUs (Intel Xeon).", "Our DFT code, r²SCAN single point with density of states (8 atoms, 108 k-points, 864-point k-mesh for the density of states): 16 s on 16 vCPUs (Intel Xeon).", "Our DFT code, r²SCAN+SOC single point with density of states (8 atoms, 108 k-points, 864-point k-mesh for the density of states): 48 s on 16 vCPUs (Intel Xeon).", "Together these used 71 vCPU-minutes."]}}